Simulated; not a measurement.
{"formula": "Ta3RhBe8", "space_group": "P3m1", "property": "electric field gradients and quadrupole couplings", "method": {"name": "r²SCAN", "program": "dft", "known_error": "In our tests on 74 crystals, 83 quadrupole couplings of various elements lay typically 10% from the measured ones, and within 25% four times in five, though small ones can be far off."}, "notes": ["The gradients are for atoms at rest. Vzz is the tensor's principal value of largest size. A coupling is the size of eQVzz/h, for the isotope's tabulated quadrupole moment Q (Stone, IAEA, INDC(NDS)-0833, 2021). A site's number counts its element's sites in the structure's order.", "Spin–orbit coupling is left out, which can move the gradients at and beside Ta. In our tests it moved some heavy elements' by next to nothing, and Bi's in Bi₂Se₃ by over half."], "caution": "Some of these results are doubtful; see the notes after them.", "values": {"sites": {"Ta1": {"Vzz_1e21_V_per_m2": -16.0, "asymmetry": 0.0, "isotope": "181Ta", "quadrupole_coupling_size_MHz": 1225, "highest_NQR_line_MHz": 263}, "Ta2": {"Vzz_1e21_V_per_m2": -0.78, "asymmetry": 0.0, "isotope": "181Ta", "quadrupole_coupling_size_MHz": 60.1, "highest_NQR_line_MHz": 12.9}, "Ta3": {"Vzz_1e21_V_per_m2": 10.5, "asymmetry": 0.0, "isotope": "181Ta", "quadrupole_coupling_size_MHz": 804, "highest_NQR_line_MHz": 172}, "Rh": {"Vzz_1e21_V_per_m2": -2.26, "asymmetry": 0.0}, "Be1": {"Vzz_1e21_V_per_m2": 0.31, "asymmetry": 0.0, "Vzz_axis": "along c", "isotope": "9Be", "quadrupole_coupling_size_MHz": 0.395, "highest_NQR_line_MHz": 0.197}, "Be2": {"Vzz_1e21_V_per_m2": -0.08, "asymmetry": 0.0, "Vzz_axis": "along c", "isotope": "9Be", "quadrupole_coupling_size_MHz": 0.103, "highest_NQR_line_MHz": 0.052}, "Be3": {"Vzz_1e21_V_per_m2": 0.29, "asymmetry": 0.66, "Vzz_axis": "at 41° to its shortest bond (to Be)", "isotope": "9Be", "quadrupole_coupling_size_MHz": 0.368, "highest_NQR_line_MHz": 0.197}, "Be4": {"Vzz_1e21_V_per_m2": 0.13, "asymmetry": 0.68, "Vzz_axis": "at right angles to c", "isotope": "9Be", "quadrupole_coupling_size_MHz": 0.166, "highest_NQR_line_MHz": 0.089}}}, "structure": {"cell": {"a": 4.516, "c": 7.402}, "sites": [["Ta", "1a", 0, 0, 0], ["Ta", "1a", 0, 0, 0.3743], ["Ta", "1b", "1/3", "2/3", 0.5135], ["Rh", "1b", "1/3", "2/3", 0.8752], ["Be", "1c", "2/3", "1/3", 0.4495], ["Be", "1c", "2/3", "1/3", 0.9416], ["Be", "3d", 0.498, 0.502, 0.1919], ["Be", "3d", 0.8364, 0.1636, 0.6923]], "relaxed_in": "r²SCAN", "starting_structure": "a guess, made by putting other elements into another crystal's structure, and relaxing or resizing it with learned potentials"}, "ground_state": {"method": "r²SCAN", "program": "dft", "energy_above_hull_meV_per_atom": 0, "magnetic_order": "none"}, "notes_on_the_results": {"notes": ["At Ta1, Ta2, Ta3 and Rh, a coarser mesh of k-points may change the gradient by up to a quarter, or by 0.04 × 10²¹ V/m² where it is small."]}, "run_times": {"this_property": ["r²SCAN single point with electric field gradients (12 atoms, 1,728 k-points): 6 s on 16 vCPUs (AMD EPYC).", "r²SCAN single point with electric field gradients (12 atoms, 847 k-points): 34 s on 4 vCPUs (Intel Xeon).", "Together these used 3.9 vCPU-minutes."]}}